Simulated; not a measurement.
{"material": "Na(110) on HfO₂(100) (polar orthorhombic hafnia structure)", "family": "metal films on oxides and halides", "design": {"metal": "Na(110)", "substrate": "o-HfO2(100)"}, "interface": "Na(110) on HfO₂(100) (polar orthorhombic hafnia structure)", "metal_structure": "bcc", "model": "A clean film on a clean face, at 0 K. It is strained to a common cell with at least six of its atoms to a layer, and never to a smaller one or a multiple of that, even where the two lattices match, so it usually meets the face at many different sites. The work of adhesion is the work to part them, or twice the metal's surface energy if that is less. The contact angle follows from it by the Young–Dupré equation.", "method": "r²SCAN+rVV10 with PAW at 450 eV, in the DFT code. The learned potential PET-MAD searched for the face's reconstruction and the film's placing, and DFT relaxed the lowest that it found, with the ceramic's lower half held and the film's outer layers rigid. There is no dipole correction. Each material's crystal and surface energy, and an insulator's band edges, were calculated once beforehand, and aren't among this design's timed runs.", "check_against_measurements": {"summary": "The work of adhesion was compared with published wetting, mostly read at second hand (Harding 1970, Ogino 1973, Li 1992, Gladkikh 2015, and others). Nearly all is of liquid drops, whose works were divided by 0.78, the median ratio of the liquids' measured tensions to the calculated surface energies. On 46 pairs, changes were 0.73 J/m² off, against 0.84 for predicting none, but changes of substrate alone were no better than predicting none, and Fe, Co and Ni on silica came out about 1 J/m² too low. So the least change is supported only for a change of metal. A single contact angle, fitted to all pairs, does better, at 0.60. Pairs that reacted in the laboratory were left out, though some are allowed here, such as Ti on MgO. The angle was not scored, and the height and the barrier are unchecked. Three pairs that were found later, on Y₂O₃ and BaTiO₃, were missed by 0.4 to 0.6 J/m², and leave those figures nearly as they are. Only 16 of the listed crystals were compared, so the rest are unchecked, as are films of Sb, Bi and compounds.", "properties": {"work of adhesion": {"bar": "missed, with an error in a change of 0.73 J/m² where at most 0.45 was allowed, and 73% of signs right where 80% were needed", "least_change_taken_as_resolved": "0.8 J/m²"}}, "failed": {"a work of adhesion's change between two substrates": "an error in a change of 0.68 J/m², against a bar of 0.45 and 0.60 for predicting no change"}}, "caution": "Some of these results are doubtful; see the notes after them.", "work_of_adhesion_J_per_m2": 0.53, "work_to_part_J_per_m2": 0.88, "work_to_part_before_sides_relax_J_per_m2": 1.3, "work_to_part_by_PET_MAD_J_per_m2": 0.94, "given_back_as_sides_relax_J_per_m2": {"film": 0.05, "ceramic": 0.36}, "contact_angle_degrees": 0, "metal_surface_energy_J_per_m2": 0.26, "ceramic_surface_energy_mean_of_both_faces_J_per_m2": 1.98, "first_layer_above_highest_ceramic_atom_angstrom": 1.47, "first_layer_to_nearest_ceramic_atom": {"Na–O": {"least_angstrom": 2.31, "mean_angstrom": 2.36, "film_atoms": 6, "film_atoms_near_the_least": 6, "near_means_within_angstrom": 0.35}, "Na–Hf": {"least_angstrom": 3.33, "mean_angstrom": 3.47, "film_atoms": 6, "film_atoms_near_the_least": 6, "near_means_within_angstrom": 0.35}}, "in_the_top_angstrom_of_a_cell_of_the_bare_face": "2 O and 1 Hf", "area_angstrom2": 75.9, "film_principal_strains": [0.0353, -0.0241], "angle_as_laid_between_film_shortest_in_plane_bond_and_face_shortest_repeat_degrees": 26.7, "k_mesh": [4, 3, 1], "electron_barrier_with_HSE06_edges_eV": 1.24, "ceramic_HSE06_gap_on_its_mesh_eV": 6.14, "barrier_range_over_the_middle_atoms_eV": 0.32, "barrier_definition": "The bulk's HSE06 conduction edge, lined up on the electrostatic potential at the slab's middle atoms, less the slab's r²SCAN+rVV10 Fermi level. The range is the span of those atoms' line-ups. That span is between single sites of a thin, relaxed slab, and isn't the mean's error. In 173 test designs the innermost atoms alone moved the mean by at most about 0.25 eV.", "bulk_HSE06_and_r2SCAN_edges_seconds_on_16_CPUs": 103, "crystals": ["HfO₂ is indexed in Pca21, with a = 5.230 Å, b = 5.018 Å, c = 5.045 Å, as DFT relaxed it. It started from the Materials Project's entry mp-685097, which PET-MAD relaxed first."], "structure_relaxed_by_PET_MAD": {"cell_angstrom": [[5.018, 5.045, 0.0], [-10.036, 5.045, 0.0], [0.0, 0.0, 31.437]], "elements": ["O", "O", "O", "O", "O", "O", "Hf", "Hf", "Hf", "Hf", "Hf", "Hf", "O", "O", "O", "O", "O", "O", "O", "O", "O", "O", "O", "O", "Hf", "Hf", "Hf", "Hf", "Hf", "Hf", "O", "O", "O", "O", "O", "O", "O", "O", "O", "O", "O", "O", "Hf", "Hf", "Hf", "Hf", "Hf", "Hf", "O", "O", "O", "O", "O", "O", "O", "O", "O", "O", "O", "O", "Hf", "Hf", "Hf", "Hf", "Hf", "Hf", "O", "O", "O", "O", "O", "O", "Na", "Na", "Na", "Na", "Na", "Na", "Na", "Na", "Na", "Na", "Na", "Na", "Na", "Na", "Na", "Na", "Na", "Na", "Na", "Na", "Na", "Na", "Na", "Na"], "positions_angstrom": [[0.029, 6.309, 5.5], [-4.989, 6.309, 5.5], [0.029, 1.264, 5.5], [-7.564, 3.974, 5.725], [2.472, 3.974, 5.725], [-2.546, 3.974, 5.725], [-3.812, 7.586, 6.446], [1.206, 2.541, 6.446], [-3.812, 2.541, 6.446], [-6.225, 5.145, 6.627], [3.811, 5.145, 6.627], [-1.207, 5.145, 6.627], [-2.273, 6.712, 7.285], [-7.291, 6.712, 7.285], [-2.273, 1.667, 7.285], [-4.897, 8.863, 7.59], [0.121, 3.818, 7.59], [-4.897, 3.818, 7.59], [-4.887, 6.352, 8.073], [0.131, 1.307, 8.073], [0.131, 6.352, 8.073], [-7.247, 4.288, 8.456], [2.789, 4.288, 8.456], [-2.229, 4.288, 8.456], [-1.204, 7.609, 9.026], [-6.222, 7.609, 9.026], [-1.204, 2.564, 9.026], [-8.882, 5.08, 9.335], [1.154, 5.08, 9.335], [-3.864, 5.08, 9.335], [-2.871, 6.874, 9.875], [-7.889, 6.874, 9.875], [-2.871, 1.83, 9.875], [-5.222, 3.781, 10.414], [-5.222, 8.826, 10.414], [-0.204, 3.781, 10.414], [-0.204, 6.303, 10.576], [-5.222, 6.303, 10.576], [-0.204, 1.258, 10.576], [-7.868, 4.313, 11.126], [2.164, 4.321, 11.131], [-2.851, 4.309, 11.135], [-3.863, 7.59, 11.608], [1.162, 2.54, 11.606], [-3.855, 2.539, 11.612], [-6.206, 5.072, 11.924], [3.84, 5.069, 11.926], [-1.184, 5.065, 11.929], [-2.263, 6.771, 12.594], [-7.248, 6.786, 12.568], [-2.268, 1.702, 12.633], [-4.877, 8.864, 12.947], [0.137, 3.811, 12.948], [-4.882, 3.821, 12.948], [-4.858, 6.336, 13.335], [0.16, 1.299, 13.284], [0.114, 6.364, 13.314], [-7.262, 4.226, 13.782], [2.804, 4.192, 13.763], [-2.216, 4.191, 13.79], [-1.234, 7.643, 14.279], [-6.21, 7.599, 14.281], [-1.142, 2.562, 14.33], [-8.899, 5.078, 14.524], [1.227, 5.12, 14.431], [-3.818, 5.045, 14.485], [-2.514, 6.48, 15.375], [-7.49, 6.457, 15.353], [-2.596, 1.477, 15.358], [-4.977, 3.755, 15.534], [-4.973, 8.743, 15.527], [0.072, 3.934, 15.538], [-6.241, 10.229, 16.94], [-1.302, 10.146, 16.989], [-8.717, 12.694, 17.088], [-3.811, 12.593, 16.985], [1.224, 12.587, 17.08], [-6.254, 15.278, 17.012], [-5.819, 13.182, 20.02], [-1.788, 12.202, 20.01], [1.223, 10.159, 19.943], [-8.306, 10.617, 20.006], [-4.299, 9.695, 19.996], [-1.295, 7.629, 19.978], [-5.131, 11.4, 22.961], [-1.786, 9.719, 22.961], [-8.476, 13.082, 22.961], [-2.622, 13.923, 22.961], [0.723, 12.241, 22.961], [-5.968, 15.604, 22.961], [-5.549, 13.502, 25.937], [-2.204, 11.821, 25.937], [1.141, 10.139, 25.937], [-8.058, 10.98, 25.937], [-4.713, 9.298, 25.937], [-1.368, 7.617, 25.937]]}, "structure_relaxed_by_DFT": {"cell_angstrom": [[5.018, 5.045, 0.0], [-10.036, 5.045, 0.0], [0.0, 0.0, 31.437]], "elements": ["O", "O", "O", "O", "O", "O", "Hf", "Hf", "Hf", "Hf", "Hf", "Hf", "O", "O", "O", "O", "O", "O", "O", "O", "O", "O", "O", "O", "Hf", "Hf", "Hf", "Hf", "Hf", "Hf", "O", "O", "O", "O", "O", "O", "O", "O", "O", "O", "O", "O", "Hf", "Hf", "Hf", "Hf", "Hf", "Hf", "O", "O", "O", "O", "O", "O", "O", "O", "O", "O", "O", "O", "Hf", "Hf", "Hf", "Hf", "Hf", "Hf", "O", "O", "O", "O", "O", "O", "Na", "Na", "Na", "Na", "Na", "Na", "Na", "Na", "Na", "Na", "Na", "Na", "Na", "Na", "Na", "Na", "Na", "Na", "Na", "Na", "Na", "Na", "Na", "Na"], "positions_angstrom": [[0.029, 6.309, 5.5], [-4.989, 6.309, 5.5], [0.029, 1.264, 5.5], [-7.564, 3.974, 5.725], [2.472, 3.974, 5.725], [-2.546, 3.974, 5.725], [-3.812, 7.586, 6.446], [1.206, 2.541, 6.446], [-3.812, 2.541, 6.446], [-6.225, 5.145, 6.627], [3.811, 5.145, 6.627], [-1.207, 5.145, 6.627], [-2.273, 6.712, 7.285], [-7.291, 6.712, 7.285], [-2.273, 1.667, 7.285], [-4.897, 8.863, 7.59], [0.121, 3.818, 7.59], [-4.897, 3.818, 7.59], [-4.887, 6.352, 8.073], [0.131, 1.307, 8.073], [0.131, 6.352, 8.073], [-7.247, 4.288, 8.456], [2.789, 4.288, 8.456], [-2.229, 4.288, 8.456], [-1.204, 7.609, 9.026], [-6.222, 7.609, 9.026], [-1.204, 2.564, 9.026], [-8.882, 5.08, 9.335], [1.154, 5.08, 9.335], [-3.864, 5.08, 9.335], [-2.871, 6.874, 9.875], [-7.889, 6.874, 9.875], [-2.871, 1.83, 9.875], [-5.222, 3.781, 10.414], [-5.222, 8.826, 10.414], [-0.204, 3.781, 10.414], [-0.204, 6.303, 10.576], [-5.222, 6.303, 10.576], [-0.204, 1.258, 10.576], [-7.878, 4.349, 11.096], [2.164, 4.344, 11.104], [-2.85, 4.331, 11.105], [-3.875, 7.597, 11.641], [1.164, 2.544, 11.639], [-3.866, 2.55, 11.649], [-6.228, 5.098, 11.966], [3.833, 5.071, 11.971], [-1.205, 5.081, 11.984], [-2.217, 6.851, 12.523], [-7.211, 6.846, 12.554], [-2.266, 1.722, 12.62], [-4.836, 8.892, 12.939], [0.172, 3.841, 12.926], [-4.861, 3.862, 12.92], [-4.808, 6.355, 13.267], [0.162, 1.338, 13.218], [0.129, 6.396, 13.269], [-7.235, 4.308, 13.783], [2.862, 4.227, 13.781], [-2.202, 4.261, 13.796], [-1.211, 7.699, 14.268], [-6.099, 7.6, 14.361], [-1.058, 2.627, 14.37], [-8.912, 5.203, 14.553], [1.303, 5.218, 14.413], [-3.852, 5.099, 14.548], [-2.425, 6.513, 15.322], [-7.505, 6.539, 15.335], [-2.6, 1.586, 15.339], [-4.947, 3.673, 15.506], [-4.959, 8.879, 15.544], [0.11, 4.079, 15.507], [-6.207, 10.356, 16.951], [-1.217, 10.218, 16.964], [-8.683, 12.765, 17.145], [-3.802, 12.692, 16.955], [1.212, 12.561, 17.018], [-6.227, 15.368, 17.033], [-5.764, 13.235, 19.993], [-1.882, 12.121, 20.022], [1.249, 10.211, 19.934], [-8.244, 10.666, 20.03], [-4.367, 9.6, 19.99], [-1.26, 7.684, 20.002], [-5.115, 11.401, 22.977], [-1.769, 9.72, 22.977], [-8.46, 13.083, 22.977], [-2.606, 13.924, 22.977], [0.74, 12.242, 22.977], [-5.951, 15.605, 22.977], [-5.533, 13.503, 25.953], [-2.188, 11.822, 25.953], [1.158, 10.14, 25.953], [-8.042, 10.981, 25.953], [-4.696, 9.299, 25.953], [-1.351, 7.618, 25.953]]}, "work_of_adhesion_is_capped": "The calculated work to part is larger than the metal's own work of cohesion, so the work of adhesion is the latter. The work to part is the interface's, and a margin of under about 0.1 J/m² doesn't settle which would break first.", "notes_on_the_results": {"warnings": ["The first layer's atoms have moved sideways against one another by 0.9 Å in rms, so that layer has turned or rearranged under the rest of the film, and the results are for that structure. In PET-MAD this placing takes 0.94 J/m² to part, against a median of 0.94 for all 16."]}, "run_times": ["search of a film's placings with PET-MAD (96 atoms): 93 s on 16 vCPUs (AMD EPYC).", "r²SCAN+rVV10 relaxation of a slab, 5 runs (24 to 96 atoms): 24 to 625 s each on 16 vCPUs (AMD EPYC, Intel Xeon).", "r²SCAN+rVV10 levels of a slab (96 atoms): 83 s on 16 vCPUs (AMD EPYC)."]}